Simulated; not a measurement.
{"formula": "Cs2WS4", "space_group": "Pnma", "property": "surface energy and band edges", "of": {"face": "(1 0 0)", "termination": "CsS2, with S at 0.48 Å, half a plane of W at 0.91 Å and CsS at 3.05 Å beneath it as cut"}, "method": {"name": "r²SCAN+rVV10 on a slab, with HSE06 for the band edges that are marked so", "program": "dft", "known_error": "In our tests on ten faces, ionisation energies were on average 0.4 eV off in HSE06 and 0.8 in r²SCAN, and up to 1.1 and 1.7 too low (MgO), and seven faces' affinities 0.3 and 0.4 eV off on average, and up to 0.9 and 1.2; the surface energy is untested."}, "notes": ["The band edges are the crystal's own, and leave out the face's states in the gap.", "The cut isn't flat, but goes round some atoms.", "The cut breaks 21.7 Cs–S (3.52 to 4.04 Å) bonds per nm², for the two new faces together.", "The slab is bare and stoichiometric. A learned potential (PET-OMat) chose its cut and starting positions, from which r²SCAN+rVV10 relaxed it, with its middle held. A reconstruction may have been missed.", "The values leave out spin–orbit coupling.", "The remaining notes are on the crystal's structure and ground state.", "The gap in r²SCAN+rVV10 is typically 20 to 30% too narrow, by our tests."], "structure": {"cell": {"a": 10.023, "b": 7.22, "c": 12.746}, "sites": [["Cs", "4c", 0.0371, 0.25, 0.1687], ["Cs", "4c", 0.3409, 0.25, 0.8964], ["W", "4c", 0.2512, 0.25, 0.5784], ["S", "4c", 0.2085, 0.25, 0.4098], ["S", "4c", 0.4677, 0.25, 0.6066], ["S", "8d", 0.1618, 0.0034, 0.6492]], "relaxed_in": "r²SCAN+rVV10", "starting_structure": "a measured one from the Crystallography Open Database", "slab": {"atoms": 84, "thickness_A": 30.1, "surface_cell": {"a": 7.22, "b": 12.75, "gamma": 90.0}}}, "values": {"surface_energy_J_per_m2": 0.33, "ionisation_energy_eV": 5.87, "electron_affinity_eV": 3.47, "ionisation_energy_hse06_eV": 6.22, "electron_affinity_hse06_eV": 3.21, "gap_at_face_eV": 1.9, "filled_surface_states_above_valence_top_eV": 0.51, "tensile_surface_stress_averaged_over_directions_N_per_m": 0.1, "outer_atoms_move_out_from_slab_middle_A": {"S": 0.0, "Cs": 0.12}}, "ground_state": {"method": "r²SCAN+rVV10", "program": "dft", "energy_above_hull_meV_per_atom": 0, "magnetic_order": "none"}, "notes_on_the_results": {"notes": ["Another cut of this face gives 0.26 J/m²."]}, "run_times": {"this_property": ["The learned potential PET-OMat, first guess at the structure, which DFT may not use (28 atoms): 10 s on 4 vCPUs (AMD EPYC).", "The learned potential PET-OMat, screening and relaxations of candidate slabs, 3 runs (at most 128 atoms): from 82 s (1 face) to 9.6 min (13 faces) on 16 vCPUs, summing to 13 min.", "r²SCAN+rVV10 relaxation in a fixed cell (28 atoms, 6 k-points, cell with vacuum, 6 steps): 95 s on 4 vCPUs (Intel Xeon 6975P-C).", "r²SCAN+rVV10 relaxation in a fixed cell, 9 runs (cell with vacuum): from 40 s (56 atoms, 3 k-points, 5 steps) to 94 s (84 atoms, 6 k-points, 5 steps) on 16 vCPUs (AMD EPYC), summing to 8.7 min.", "r²SCAN+rVV10 single point, 4 runs (28 atoms): from 26 s (4 k-points, cell with vacuum) to 58 s (6 k-points, cell with vacuum) on 4 vCPUs, summing to 2.4 min.", "r²SCAN+rVV10 single point, 14 runs: from 12 s (28 atoms, 24 k-points) to 62 s (84 atoms, 6 k-points, cell with vacuum) on 16 vCPUs (AMD EPYC), summing to 7.2 min.", "r²SCAN+rVV10 single point with band energies, 6 runs: from 12 s (28 atoms, 18 k-points, bands at 1 k-point) to 2.2 min (84 atoms, 6 k-points, bands at 14 k-points, cell with vacuum) on 16 vCPUs (AMD EPYC), summing to 8.9 min.", "r²SCAN+rVV10 single point with band energies (28 atoms, 12 k-points, bands at 1 k-point): 25 s on 4 vCPUs (AMD EPYC).", "HSE06 single point with band energies (28 atoms, 8 k-points, bands at 1 k-point): 24 s on 32 vCPUs (AMD EPYC).", "HSE06 single point, 5 runs (cell with vacuum): from 39 s (28 atoms, 4 k-points) to 1.7 min (56 atoms, 2 k-points) on 16 vCPUs (AMD EPYC), summing to 5.4 min.", "Together these used 12 vCPU-hours.", "These runs were for 5 cuts of its faces together."]}}